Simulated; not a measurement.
{"formula": "Hf2TiS4", "space_group": "C2/m", "property": "Bader charges", "method": {"name": "r²SCAN, with Bader's analysis of the density", "program": "our DFT code", "known_error": "In our tests on over 100 crystals, our DFT code's and VASP's mean charges of an element differed by 0.01 e in the median, and by about 0.3 e at most, in perchlorates, where our DFT code's match a calculation with all the electrons."}, "notes": ["Sites are numbered by element in the order of the structure's list, and are given only where an element's atoms differ by 0.05 e or more.", "A Bader charge is not an oxidation state: in a salt it's usually smaller, and in an alloy it also counts how the atoms share the space.", "Our own script averages the atoms' charges, and gives any maximum of the density on a bond between two like atoms of a non-metal or metalloid to those atoms.", "Electrons between the atoms, as in an electride, count as an atom's unless the density has a maximum there.", "The values leave out spin–orbit coupling.", "The remaining notes are on the crystal's structure and ground state.", "Without a U, r²SCAN can turn an insulating sulfide or selenide with moments into a metal, as r²SCAN did GaV₄S₈ in our tests, though most such metals had no gap in HSE06 either.", "r²SCAN can give a metal moments that are too large, or that the real one lacks, and can choose the wrong order."], "structure": {"cell": {"a": 13.765, "b": 3.487, "c": 6.192, "beta": 116.9}, "sites": [["Hf", "4i", 0.2561, 0, 0.2439], ["Ti", "2a", 0, 0, 0], ["S", "4i", 0.1195, 0, 0.7947], ["S", "4i", 0.3739, 0, 0.7115]], "relaxed_in": "r²SCAN", "starting_structure": "a calculated one from the Alexandria database"}, "values": {"mean_charges_e": {"Hf": 1.92, "Ti": 1.49, "S": -1.33}, "charges_of_unlike_sites_e": {"S1": -1.28, "S2": -1.38}, "mean_basin_volumes_Å3": {"Hf": 12.8, "Ti": 10.6, "S": 24.1}}, "ground_state": {"method": "r²SCAN", "program": "our DFT code", "energy_above_hull_meV_per_atom": 55, "magnetic_order": "antiferromagnetic"}, "run_times": {"this_property": ["Our DFT code, r²SCAN single point with Bader charges (14 atoms, 384 k-points, spin-polarised): 2.1 min on 16 vCPUs (AMD EPYC)."]}}